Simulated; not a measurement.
{"formula": "Cu3TaTe2Se2", "space_group": "Cmm2", "property": "phonon spectrum", "method": {"name": "harmonic phonons by finite displacements in r²SCAN+rVV10", "program": "The DFT code for the forces and phonopy 4.13 for the interpolation, with our own scripts for the force constants and sums", "known_error": "In our tests of r²SCAN on insulators without moments, the highest optical frequency at Γ, without any longitudinal shift, was typically 1.3% from the measured one (91 crystals) and the entropy at 298 K 1.2% (62), with nine in ten within about 6 and 4%, but one soft polar mode was 30% too low."}, "notes": ["The force constants are from frozen waves at 6 distinct wavevectors, on a superlattice that is at least 11 Å across.", "The LO–TO splitting is from Born charges and ε∞ found by perturbation theory with r²SCAN.", "The optical frequencies at Γ are without the shift of the longitudinal modes.", "The sums over the modes are given whether or not the crystal survives to each temperature, and leave out anharmonicity and thermal expansion.", "An instability between the calculated wavevectors could be missed, as could a weak one to a uniform strain.", "The Debye temperature is that of a Debye spectrum with the same mean frequency, and can lie far from the usual one, which rests on the sound waves.", "The dispersion's lines are in the reciprocal axes of the conventional cell, and run from Γ up to the wave that doubles the primitive cell. A point with * is interpolated, which is least sure for the lowest branches, and can make a real mode imaginary. At ζ = 0 the longitudinal modes have their shift for that direction.", "Wavevectors q are in the reciprocal axes of the conventional cell.", "The values leave out spin–orbit coupling.", "The remaining notes are on the crystal's structure and ground state.", "r²SCAN+rVV10 puts Cu's and Ag's filled d levels too high, so such a compound's gap is typically 0.6 to 1.1 eV too narrow, and can close."], "values": {"has_imaginary_modes": false, "highest_frequency_cm-1": 279, "optical_frequencies_at_gamma_cm-1": [65, 69, 71, 106, 110, 110, 138, 138, 139, 150, 153, 168, 174, 175, 179, 186, 188, 204, 232, 266, 275], "highest_longitudinal_frequency_at_gamma_cm-1": 279, "frequencies_at_zone_boundary_cm-1": {"q = (1/2, 1/2, 0)": [36, 40, 63, 63, 69, 78, 108, 109, 114, 121, 135, 136, 147, 162, 168, 176, 177, 180, 183, 184, 207, 232, 265, 275], "q = (0, 0, 1/2)": [36, 36, 59, 67, 68, 77, 108, 110, 110, 127, 135, 136, 145, 166, 168, 177, 177, 178, 179, 187, 209, 230, 267, 273], "q = (1, 0, 1/2)": [37, 39, 42, 69, 74, 78, 91, 91, 124, 134, 136, 149, 157, 163, 169, 170, 181, 181, 184, 187, 213, 233, 269, 278], "q = (1, 0, 0)": [38, 57, 58, 68, 71, 77, 94, 115, 117, 124, 128, 137, 156, 165, 168, 173, 177, 181, 182, 187, 210, 231, 268, 274], "q = (1/2, 1/2, 1/2)": [39, 58, 63, 63, 74, 77, 92, 115, 117, 122, 129, 137, 160, 161, 164, 176, 178, 179, 184, 186, 209, 232, 266, 275]}, "dispersion_cm-1": {"(ζ, 0, 0)": {"ζ = 0": [0, 0, 0, 66, 69, 71, 106, 110, 110, 138, 138, 139, 150, 153, 168, 174, 175, 179, 185, 188, 204, 234, 266, 275], "ζ = 1/4*": [17, 19, 35, 68, 68, 71, 106, 109, 113, 132, 136, 138, 152, 154, 168, 175, 176, 180, 184, 187, 204, 234, 266, 275], "ζ = 1/2*": [34, 36, 59, 65, 71, 71, 107, 108, 119, 120, 133, 136, 154, 156, 169, 176, 178, 181, 183, 184, 206, 232, 266, 274], "ζ = 3/4*": [42, 49, 63, 65, 72, 73, 101, 113, 115, 124, 129, 137, 155, 161, 169, 175, 178, 180, 182, 186, 209, 232, 267, 274], "ζ = 1": [38, 57, 58, 68, 71, 77, 94, 115, 117, 124, 128, 137, 156, 165, 168, 173, 177, 181, 182, 187, 210, 231, 268, 274]}, "(0, ζ, 0)": {"ζ = 0": [0, 0, 0, 66, 69, 71, 106, 110, 110, 138, 138, 139, 150, 153, 168, 174, 175, 179, 185, 188, 204, 232, 266, 279], "ζ = 1/4*": [19, 20, 31, 65, 68, 72, 107, 109, 112, 134, 136, 138, 153, 153, 168, 174, 176, 179, 185, 188, 206, 232, 266, 278], "ζ = 1/2*": [36, 37, 55, 61, 66, 74, 106, 109, 115, 129, 132, 137, 153, 160, 168, 174, 176, 178, 184, 188, 208, 232, 266, 276], "ζ = 3/4*": [42, 50, 57, 67, 69, 76, 98, 112, 116, 127, 128, 137, 155, 165, 166, 174, 177, 179, 183, 187, 210, 232, 267, 274], "ζ = 1": [38, 57, 58, 68, 71, 77, 94, 115, 117, 124, 128, 137, 156, 165, 168, 173, 177, 181, 182, 187, 210, 231, 268, 274]}, "(0, 0, ζ)": {"ζ = 0": [0, 0, 0, 66, 69, 71, 106, 110, 111, 138, 139, 139, 150, 153, 168, 174, 175, 179, 186, 188, 205, 232, 269, 275], "ζ = 1/8*": [12, 13, 24, 65, 70, 71, 106, 110, 111, 136, 137, 138, 149, 156, 168, 175, 176, 179, 185, 188, 205, 232, 269, 275], "ζ = 1/4*": [24, 24, 45, 63, 70, 73, 107, 110, 111, 131, 136, 138, 147, 160, 168, 176, 177, 179, 182, 188, 207, 231, 268, 274], "ζ = 3/8*": [33, 33, 61, 61, 68, 76, 109, 110, 110, 128, 135, 137, 145, 164, 168, 176, 177, 179, 179, 187, 209, 231, 267, 274], "ζ = 1/2": [36, 36, 59, 67, 68, 77, 108, 110, 110, 127, 135, 136, 145, 166, 168, 177, 177, 178, 179, 187, 209, 230, 267, 273]}}, "density_of_states": {"bin_width_cm-1": 20, "percent_of_modes": [0, 3, 9, 13, 2, 10, 12, 6, 19, 9, 4, 4, 0, 8]}, "mean_frequency_cm-1": 143, "mean_frequency_by_element_cm-1": {"Cu": 137, "Ta": 154, "Te": 125, "Se": 165}, "debye_temperature_of_the_mean_frequency_K": 275, "widest_gap_cm-1": 31, "branch_groups": [{"branches": 6, "range_cm-1": [0, 78], "kinetic_energy_percent": {"Te": 34, "Cu": 33, "Se": 18, "Ta": 14}}, {"branches": 14, "range_cm-1": [91, 188], "kinetic_energy_percent": {"Cu": 47, "Se": 25, "Te": 21}}, {"branches": 1, "range_cm-1": [204, 213], "kinetic_energy_percent": {"Te": 53, "Cu": 20, "Se": 17}}, {"branches": 1, "range_cm-1": [230, 234], "kinetic_energy_percent": {"Te": 46, "Ta": 42, "Cu": 11}}, {"branches": 2, "range_cm-1": [265, 279], "kinetic_energy_percent": {"Se": 62, "Ta": 31}}], "zero_point_energy_meV_per_atom": 26.6, "vibrational_free_energy_meV_per_atom": {"50 K": 26, "100 K": 20, "200 K": -3, "298 K": -37, "600 K": -185, "1000 K": -442}, "vibrational_entropy_J_per_K_mol_atoms": {"50 K": 5.4, "100 K": 14.6, "200 K": 28.7, "298 K": 38.0, "600 K": 55.0, "1000 K": 67.7}, "isochoric_heat_capacity_J_per_K_mol_atoms": {"50 K": 9.1, "100 K": 17.5, "200 K": 22.5, "298 K": 23.8, "600 K": 24.7, "1000 K": 24.8}, "isochoric_specific_heat_at_298_K_J_per_g_K": 0.243, "mean_on_site_force_constant_N_per_m": {"Cu": 80, "Ta": 325, "Te": 146, "Se": 150}, "rms_displacement_along_one_axis_at_298_K_Å": {"Cu": 0.117, "Ta": 0.082, "Te": 0.101, "Se": 0.101}, "rms_displacement_along_one_axis_at_0_K_Å": {"Cu": 0.049, "Ta": 0.03, "Te": 0.038, "Se": 0.042}, "rms_displacement_by_axis_at_298_K_Å": {"Cu": {"a": 0.115, "b": 0.12, "c": 0.117}, "Ta": {"a": 0.079, "b": 0.084, "c": 0.082}, "Te": {"a": 0.091, "b": 0.107, "c": 0.103}, "Se": {"a": 0.105, "b": 0.097, "c": 0.101}}}, "structure": {"cell": {"a": 8.081, "b": 8.254, "c": 5.738}, "sites": [["Cu", "2a", 0, 0, 0], ["Cu", "4c", 0.25, 0.25, 0.4886], ["Ta", "2a", 0, 0, 0.495], ["Te", "4d", 0.2685, 0, 0.7599], ["Se", "4e", 0, 0.2414, 0.2489]], "relaxed_in": "r²SCAN+rVV10", "starting_structure": "a calculated one from the Materials Project"}, "ground_state": {"method": "r²SCAN+rVV10", "program": "dft", "energy_above_hull_meV_per_atom": 2, "magnetic_order": "none"}, "notes_on_the_results": {"notes": ["The zone's boundary is listed only where a wave doubles the cell. The softest mode there has 33% of its kinetic energy on Te, 25% on Cu, 23% on Ta and 19% on Se, and moves the atoms mostly along c. Cu moves furthest."]}, "run_times": {"this_property": ["r²SCAN+rVV10 single point, 15 runs (8 atoms, 128 k-points): 22 to 35 s each on 4 vCPUs (AMD EPYC), summing to 7.8 min.", "r²SCAN+rVV10 single point, 49 runs (16 atoms): from 13 s (64 k-points) to 32 s (4×4×4 k-mesh) on 16 vCPUs, summing to 16 min.", "r²SCAN DFPT permittivity and Born charges with their ground state (8 atoms, 96 k-points, further k-points of its own for the field's response): 26 s on 16 vCPUs (AMD EPYC).", "phonopy, phonon spectrum and thermal properties from given force constants (8 atoms): 2 s on 4 vCPUs (AMD EPYC).", "phonopy, phonon density of states from given force constants (8 atoms): 2 s on 4 vCPUs (AMD EPYC).", "phonopy, phonon dispersion from given force constants (8 atoms): 1 s on 4 vCPUs (AMD EPYC).", "Together these used 4.8 vCPU-hours."]}}